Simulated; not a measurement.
{"series": "Crystals in I4/mmm with 2 Pd and 1 X in the primitive cell: Hall coefficients", "what_changes": "the element X, and at times its site or the structure's type", "about": "These values are gathered from the members' own records, and the series may have further members that aren't given here. A pair of members is compared in the methods that have both. The methods disagree on it if two put it in opposite orders, each by more than any stated margin, and it's otherwise too close to tell if one is within that margin. Signs are counted likewise. A percentage is null where the mean size is within the margin. Agreement between methods doesn't show that they're right.", "quantities": [{"quantity": "the mean weak-field Hall coefficient at 295 K, for equal mean free paths, in 1e-10 m³/C", "methods_and_checks": ["Plane-wave PAW DFT, on perfect crystals at zero pressure, some of which may really be disordered, or stable only at another pressure or temperature. The main method is r²SCAN. Every method takes the main one's 0 K lattice. The transport is semiclassical, and the scattering isn't calculated: all states are assumed to have equal paths. The mean is a third of the Hall tensor's trace, and is negative for electrons. Our Hall coefficients missed their lab check, which was fixed beforehand for equal paths. In 15 nonmagnetic compounds at room temperature, two of them silicides and none an aluminide, the main method's differed from the measured ones by a median 59%, with one sign wrong, and 5 of 14 elements' signs were wrong too. For equal times the compounds' differed by 57%, with no sign wrong. With the phonons' own scattering they differed by 39%, with no sign wrong, in the 14 that gave a value. Most of the measurements are of films or were read off figures, and three doubtful ones were left out. Other studies of three of our worst misses, which we looked for only afterwards, differ from those used by up to tenfold and lie nearer to ours, so these figures may overstate our errors up to twofold."], "members": [{"member": "Pd2Be (I4/mmm)", "note": "For a field along at least one axis, the Hall coefficient's sign depends on the scattering. In r²SCAN its bands' parts of the mean Hall coefficient for equal paths nearly cancel, so unequal scattering could change even its sign.", "r²SCAN": -0.267, "PBEsol": -0.021, "LAK": -0.445, "HSE06": -0.413, "r²SCAN with spin–orbit coupling": -0.295}, {"member": "ZrPd2 (I4/mmm)", "note": "Its lattice has imaginary harmonic phonons at 295 K in PBEsol, of up to 2.8i meV. Whether the real crystal keeps this structure wasn't calculated. The mean Hall coefficient's sign depends on the scattering: r²SCAN's for equal paths is the opposite of that for equal times and the phonons' own scattering in r²SCAN and RPBE, and so may be wrong. In r²SCAN its bands' parts of the mean Hall coefficient for equal paths nearly cancel, so unequal scattering could change even its sign. In r²SCAN its ρλ differs 2.1-fold between directions, so a polycrystal's Hall coefficient can lie far from this mean.", "r²SCAN": 0.086, "PBEsol": 0.434, "LAK": -0.242, "HSE06": -0.22, "r²SCAN with spin–orbit coupling": 0.095}], "agreement": {"margin": 0.05, "all methods": {"on_each_member's_sign": {"agree": 0, "disagree": 1, "too_close_to_tell": 1}, "on_each_pair's_order": {"agree": 1, "disagree": 0}}, "PBEsol against r²SCAN": {"on_each_member's_sign": {"agree": 1, "disagree": 0, "too_close_to_tell": 1}, "on_each_pair's_order": {"agree": 1, "disagree": 0}, "mean_difference": 0.297, "mean_absolute_difference_as_percent_of_the_mean_size": 168.3, "mean_absolute_difference_in_changes_between_members_as_percent_of_their_mean_size": 28.9}, "LAK against r²SCAN": {"on_each_member's_sign": {"agree": 1, "disagree": 1}, "on_each_pair's_order": {"agree": 1, "disagree": 0}, "mean_difference": -0.253, "mean_absolute_difference_as_percent_of_the_mean_size": 143.3, "mean_absolute_difference_in_changes_between_members_as_percent_of_their_mean_size": 42.5}, "HSE06 against r²SCAN": {"on_each_member's_sign": {"agree": 1, "disagree": 1}, "on_each_pair's_order": {"agree": 1, "disagree": 0}, "mean_difference": -0.226, "mean_absolute_difference_as_percent_of_the_mean_size": 128.0, "mean_absolute_difference_in_changes_between_members_as_percent_of_their_mean_size": 45.3}, "r²SCAN with spin–orbit coupling against r²SCAN": {"on_each_member's_sign": {"agree": 2, "disagree": 0}, "on_each_pair's_order": {"agree": 1, "disagree": 0}, "mean_difference": -0.0095, "mean_absolute_difference_as_percent_of_the_mean_size": 10.5, "mean_absolute_difference_in_changes_between_members_as_percent_of_their_mean_size": 10.5}}}, {"quantity": "the mean weak-field Hall coefficient at 295 K, for equal relaxation times, in 1e-10 m³/C", "methods_and_checks": ["Plane-wave PAW DFT, on perfect crystals at zero pressure, some of which may really be disordered, or stable only at another pressure or temperature. The main method is r²SCAN. Every method takes the main one's 0 K lattice. The transport is semiclassical, and the scattering isn't calculated: all states are assumed to have equal times. The mean is a third of the Hall tensor's trace, and is negative for electrons. Our Hall coefficients missed their lab check, which was fixed beforehand for equal paths. In 15 nonmagnetic compounds at room temperature, two of them silicides and none an aluminide, the main method's differed from the measured ones by a median 59%, with one sign wrong, and 5 of 14 elements' signs were wrong too. For equal times the compounds' differed by 57%, with no sign wrong. With the phonons' own scattering they differed by 39%, with no sign wrong, in the 14 that gave a value. Most of the measurements are of films or were read off figures, and three doubtful ones were left out. Other studies of three of our worst misses, which we looked for only afterwards, differ from those used by up to tenfold and lie nearer to ours, so these figures may overstate our errors up to twofold."], "members": [{"member": "Pd2Be (I4/mmm)", "note": "For a field along at least one axis, the Hall coefficient's sign depends on the scattering. In r²SCAN its bands' parts of the mean Hall coefficient for equal paths nearly cancel, so unequal scattering could change even its sign.", "r²SCAN": -0.531, "PBEsol": -0.435, "LAK": -0.608, "HSE06": -0.607, "r²SCAN with spin–orbit coupling": -0.515}, {"member": "ZrPd2 (I4/mmm)", "note": "Its lattice has imaginary harmonic phonons at 295 K in PBEsol, of up to 2.8i meV. Whether the real crystal keeps this structure wasn't calculated. The mean Hall coefficient's sign depends on the scattering: r²SCAN's for equal paths is the opposite of that for equal times and the phonons' own scattering in r²SCAN and RPBE, and so may be wrong. In r²SCAN its bands' parts of the mean Hall coefficient for equal paths nearly cancel, so unequal scattering could change even its sign. In r²SCAN its ρλ differs 2.1-fold between directions, so a polycrystal's Hall coefficient can lie far from this mean.", "r²SCAN": -2.86, "PBEsol": -1.35, "LAK": -4.22, "HSE06": -3.71, "r²SCAN with spin–orbit coupling": -2.67}], "agreement": {"margin": 0.05, "all methods": {"on_each_member's_sign": {"agree": 2, "disagree": 0}, "on_each_pair's_order": {"agree": 1, "disagree": 0}}, "PBEsol against r²SCAN": {"on_each_member's_sign": {"agree": 2, "disagree": 0}, "on_each_pair's_order": {"agree": 1, "disagree": 0}, "mean_difference": 0.803, "mean_absolute_difference_as_percent_of_the_mean_size": 47.4, "mean_absolute_difference_in_changes_between_members_as_percent_of_their_mean_size": 60.7}, "LAK against r²SCAN": {"on_each_member's_sign": {"agree": 2, "disagree": 0}, "on_each_pair's_order": {"agree": 1, "disagree": 0}, "mean_difference": -0.718, "mean_absolute_difference_as_percent_of_the_mean_size": 42.4, "mean_absolute_difference_in_changes_between_members_as_percent_of_their_mean_size": 55.1}, "HSE06 against r²SCAN": {"on_each_member's_sign": {"agree": 2, "disagree": 0}, "on_each_pair's_order": {"agree": 1, "disagree": 0}, "mean_difference": -0.463, "mean_absolute_difference_as_percent_of_the_mean_size": 27.3, "mean_absolute_difference_in_changes_between_members_as_percent_of_their_mean_size": 33.2}, "r²SCAN with spin–orbit coupling against r²SCAN": {"on_each_member's_sign": {"agree": 2, "disagree": 0}, "on_each_pair's_order": {"agree": 1, "disagree": 0}, "mean_difference": 0.103, "mean_absolute_difference_as_percent_of_the_mean_size": 6.1, "mean_absolute_difference_in_changes_between_members_as_percent_of_their_mean_size": 7.5}}}, {"quantity": "the mean weak-field Hall coefficient at 295 K, for the phonons' own scattering, in 1e-10 m³/C", "methods_and_checks": ["Plane-wave PAW DFT, on perfect crystals at zero pressure, some of which may really be disordered, or stable only at another pressure or temperature. The main method is r²SCAN. The linearised Boltzmann equation was solved at 295 K, at each functional's own 0 K lattice and without spin–orbit coupling, with harmonic phonons and their couplings from density-functional perturbation theory. It leaves out thermal expansion, anharmonicity, defects and all other scattering. The mean is a third of the Hall tensor's trace, and is negative for electrons. Our Hall coefficients missed their lab check, which was fixed beforehand for equal paths. In 15 nonmagnetic compounds at room temperature, two of them silicides and none an aluminide, the main method's differed from the measured ones by a median 59%, with one sign wrong, and 5 of 14 elements' signs were wrong too. For equal times the compounds' differed by 57%, with no sign wrong. With the phonons' own scattering they differed by 39%, with no sign wrong, in the 14 that gave a value. Most of the measurements are of films or were read off figures, and three doubtful ones were left out. Other studies of three of our worst misses, which we looked for only afterwards, differ from those used by up to tenfold and lie nearer to ours, so these figures may overstate our errors up to twofold."], "members": [{"member": "Pd2Be (I4/mmm)", "r²SCAN": -0.488, "PBEsol": -0.462, "RPBE": -0.495}, {"member": "ZrPd2 (I4/mmm)", "note": "Its lattice has imaginary harmonic phonons at 295 K in PBEsol, of up to 2.8i meV. Whether the real crystal keeps this structure wasn't calculated. In r²SCAN its ρλ differs 2.1-fold between directions, so a polycrystal's Hall coefficient can lie far from this mean. There's no value in PBEsol.", "r²SCAN": -1.52, "RPBE": -1.52}], "agreement": {"margin": 0.05, "all methods": {"on_each_member's_sign": {"agree": 2, "disagree": 0}, "on_each_pair's_order": {"agree": 1, "disagree": 0}}, "RPBE against r²SCAN": {"on_each_member's_sign": {"agree": 2, "disagree": 0}, "on_each_pair's_order": {"agree": 1, "disagree": 0}, "mean_difference": -0.0035, "mean_absolute_difference_as_percent_of_the_mean_size": 0.3, "mean_absolute_difference_in_changes_between_members_as_percent_of_their_mean_size": 0.7}}}, {"quantity": "the transverse magnetoresistance at 295 K, in 10 T and for a path of 10 nm, in %", "methods_and_checks": ["Plane-wave PAW DFT, on perfect crystals at zero pressure, some of which may really be disordered, or stable only at another pressure or temperature. The main method is r²SCAN. Every method takes the main one's 0 K lattice. The transport is semiclassical, and the scattering isn't calculated: all states are assumed to have equal paths. It's a mean over three axes at right angles, and has no lab check."], "members": [{"member": "Pd2Be (I4/mmm)", "r²SCAN": 0.35, "PBEsol": 0.42, "LAK": 0.29, "HSE06": 0.3, "r²SCAN with spin–orbit coupling": 0.31}, {"member": "ZrPd2 (I4/mmm)", "note": "Its lattice has imaginary harmonic phonons at 295 K in PBEsol, of up to 2.8i meV. Whether the real crystal keeps this structure wasn't calculated. In r²SCAN, PBEsol and LAK the program warned that the magnetoresistance hadn't converged for some directions of the field.", "r²SCAN": 1.1, "PBEsol": 0.98, "LAK": 1.1, "HSE06": 1.1, "r²SCAN with spin–orbit coupling": 1.0}], "agreement": {"margin": 0.01, "all methods": {"on_each_member's_sign": {"agree": 2, "disagree": 0}, "on_each_pair's_order": {"agree": 1, "disagree": 0}}, "PBEsol against r²SCAN": {"on_each_member's_sign": {"agree": 2, "disagree": 0}, "on_each_pair's_order": {"agree": 1, "disagree": 0}, "mean_difference": -0.025, "mean_absolute_difference_as_percent_of_the_mean_size": 13.1, "mean_absolute_difference_in_changes_between_members_as_percent_of_their_mean_size": 25.3}, "LAK against r²SCAN": {"on_each_member's_sign": {"agree": 2, "disagree": 0}, "on_each_pair's_order": {"agree": 1, "disagree": 0}, "mean_difference": -0.03, "mean_absolute_difference_as_percent_of_the_mean_size": 4.1, "mean_absolute_difference_in_changes_between_members_as_percent_of_their_mean_size": 8.0}, "HSE06 against r²SCAN": {"on_each_member's_sign": {"agree": 2, "disagree": 0}, "on_each_pair's_order": {"agree": 1, "disagree": 0}, "mean_difference": -0.025, "mean_absolute_difference_as_percent_of_the_mean_size": 3.4, "mean_absolute_difference_in_changes_between_members_as_percent_of_their_mean_size": 6.7}, "r²SCAN with spin–orbit coupling against r²SCAN": {"on_each_member's_sign": {"agree": 2, "disagree": 0}, "on_each_pair's_order": {"agree": 1, "disagree": 0}, "mean_difference": -0.07, "mean_absolute_difference_as_percent_of_the_mean_size": 9.7, "mean_absolute_difference_in_changes_between_members_as_percent_of_their_mean_size": 8.0}}}]}